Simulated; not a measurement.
{"reaction": "[Ce(OH)(H₂O)₇]³⁺ + H⁺ + e⁻ ⇌ [Ce(H₂O)₈]³⁺", "what": "Reduction of Ce(IV) with only water's ligands, at a net charge of +3, to Ce(III), with a proton for each electron", "about": "An equilibrium in water at 25 °C and infinite dilution, of the sort that decides what wet etches, cleans and polishes dissolve and keep in solution. A complex here has one central atom, and is given in its lowest form found, with whatever number of bound waters that has. Ions and ligands are crossed to fill series, so many of these species would really precipitate, polymerise or react further, or form too slowly to be seen, and none of that is considered.", "series": ["Reduction of M(IV) with only water's ligands, at a net charge of +3, to M(III), with a proton for each electron", "Reduction of Ce(IV) with only water's ligands, at a net charge of q, to Ce(III), with a proton for each electron"], "method": {"solvent": "There are two models of the water, both inside a continuum. The fuller one gives each solute 12 explicit outer waters, beyond any that are bound to its centre. The other has no outer waters. The continuum has no hydrogen bonds, and hydrates small or highly charged ions too weakly, so without outer waters a reaction that neutralises charge is often too favourable by many powers of ten.", "structures": "The learned potential OrbMol-v2, with a cheap continuum and corrections from DFT, searched the number of bound waters, the donors, the protons' places, the shape and the conformation. The lowest forms were then relaxed in B3LYP-D4 by PySCF, in C-PCM water with SMD's radii, with def2-SVP on H to F, def2-TZVP on heavier atoms (less the main groups' f functions), and diffuse functions on N, chalcogens and halogens. They were ranked by their free energy in ωB97M-V, the main method, less 8 kJ/mol for each bound water, which is our estimate of its gain from outer waters. The lowest was given outer waters, as were any close second and any likely form with one or two more bound waters, which may last only among outer ones. The lowest of those was then taken, by that method and the potential's vibrations, or by DFT's own where those were in doubt. It's used in every method. The model with no outer waters uses the form from which that cluster was begun, which needn't be its own lowest. Except under its clusters, a species is described below as it is with no outer waters.", "outer_waters": "The learned potential searched about 250 arrangements of the outer waters on that form, and B3LYP-D4 relaxed the whole of the likeliest cluster in which the solute keeps its protons and ligands. Its vibrations are from one-sided differences of DFT's forces, less the potential's estimate of their anharmonic error. A solute X has the chemical potential of X(H₂O)₁₂, less that of (H₂O)₁₂ at a twelfth of the liquid's concentration. One minimum so stands for the liquid's many arrangements. Bound waters may come off as it relaxes, which leaves more than 12 outer ones, and those further ones are subtracted at water's own chemical potential. The solute's conformation isn't searched again among the waters, so it may keep an inner hydrogen bond that they would really open. A free ligand, or an ion with only water's ligands, usually has the mean of two or three independent searches. Any CCSD(T) value with outer waters is ωB97M-V's, plus what CCSD(T) changes in the reaction without them, in which each proton is for this counted as H₃O⁺ less H₂O. There is none if a species has another form among the waters.", "free_energies": "All methods share the terms for nuclear motion: a rigid rotor with B3LYP-D4's unscaled harmonic vibrations, from differences of its forces, with Grimme's free-rotor entropy for modes under about 100 cm⁻¹. Small imaginary wavenumbers, which waters' nearly free turns often give, count as real. The terms include the spin's multiplicity and the symmetry number, which for a complex and its clusters is that of its donors on the nearest ideal polyhedron, halved if it's chiral and its ligand isn't. A linear complex has the whole molecule's, if that is larger. Other forms, conformers and orbital degeneracy aren't counted. Solutes are at 1 mol/L, and water is the pure liquid.", "stand_ins": "So it searched again, with a closed-shell element standing in for the centre, for the outer waters of [Ce(OH)(H₂O)₇]³⁺, and for the forms and outer waters of [Ce(H₂O)₈]³⁺. DFT relaxed both results with the real element, and the second was taken if it was clearly lower or a new form.", "energies": "Final energies are single points by PySCF, in the def2-TZVPD basis with density fitting, in SMD's continuum of water at 25 °C, with SMD18's radii for Br and I and at least 2 Å for each metal. Elements past Kr have def2's scalar-relativistic core potentials, and there is no other relativity, no spin–orbit coupling and no counterpoise correction. The second continuum is C-PCM, with 1.2 times the van der Waals radii (1.32 Å for H, and at least 2.4 Å for metals) and no surface tensions. The values in a vacuum are on the same structures. There most ions with two or more negative charges don't bind their last electrons, which only the basis holds in. Ce has def2-TZVP, with no diffuse functions. Open shells are unrestricted. Several fillings of the centre's open shell were tried where its levels lie close. ", "water": "With outer waters, a water molecule's chemical potential is the step from (H₂O)₁₂ to (H₂O)₁₃, by the means of about 16 searches of each. Without them, it's that of one molecule in the continuum, at 55.34 mol/L.", "electrons": "The electron is at the standard hydrogen electrode, with H₂ gas at 1 bar calculated in the same method.", "properties": "Charges, spins and Wiberg's bond orders are of ωB97M-V's orbitals in SMD, in intrinsic atomic orbitals that are built on the free atoms' Hartree–Fock orbitals. The frontier levels are that calculation's too, where the lowest empty one is often a diffuse state, and the dipole is about the centre of mass.", "tests": "Of 464 species that were searched again with twice the starts, 13 came out over 14 kJ/mol lower with outer waters, which is 2.5 powers of ten in a constant, and 13 as much higher. The largest fall was 25 kJ/mol. Of 925 searches of outer waters on ions that had several, 1 ended over 25 kJ/mol above their middle one, or the lower of two. Such a stray is left out, but wouldn't be noticed in a complex with a ligand, which nearly always has only one. In 189 reactions with no outer waters, ωB97M-V/def2-QZVPPD was 2.9 kJ/mol from the main method on average (4.2% of their free energies' mean size). In 189 reactions with no outer waters, ωB97M-V by Psi4 was 0.9 kJ/mol from the main method on average (1.3% of their free energies' mean size).", "runs": "The runs below include those on rival forms, whose warnings needn't apply to the forms that are used."}, "results": [{"model": "with 12 outer waters", "equation": "[Ce(OH)(H₂O)₇]³⁺ + H⁺ + e⁻ ⇌ [Ce(H₂O)₈]³⁺", "known_error": "Against 76 potentials that were measured, or follow from measured constants, ωB97M-V's values with 12 outer waters were 0.20 V off on average (34% of their mean size), with a mean error of +0.12. The other methods' average misses were: PBE0-D3(BJ) 0.19, r²SCAN-D4 0.31, CCSD(T) 0.08 (on 12). Between like-charged cases that differ only in the ion or the ligand, the 104 changes were off by 35% of their measured mean size, and 96% of the 83 of 0.2 V or more had the right sign. Within one oxidation state, the 46 changes were off by 14% of their measured mean size, and 100% of the 35 of 0.2 V or more had the right sign. The check of ωB97M-V, whose marks were 0.3 V, 50% and 85%, was passed. For the 3 with this ion, the mean error was +0.38. For the 47 with only water's ligands, the mean error was +0.14, with a standard deviation of 0.27. Too few have this case's charges to give an error for those.", "scatter": "Independent searches of one solute's outer waters scatter by about 6 kJ/mol, which here is a standard deviation of about 0.06 in the value.", "standard potential against the hydrogen electrode, in V": {"ωB97M-V": 2.1, "PBE0-D3(BJ)": 2.11, "r²SCAN-D4": 1.09}, "agreement": "The 3 methods agree in sign, and span 1.02, or 49% of ωB97M-V's value. They share the structures and the model of the water, whose errors aren't in that spread."}, {"model": "with no outer waters", "equation": "[Ce(OH)(H₂O)₇]³⁺ + H⁺ + e⁻ ⇌ [Ce(H₂O)₈]³⁺", "known_error": "Against 76 potentials that were measured, or follow from measured constants, ωB97M-V's values with no outer waters were 0.47 V off on average (83% of their mean size), with a mean error of +0.43. The other methods' average misses were: PBE0-D3(BJ) 0.36, r²SCAN-D4 0.27, LC-ωPBE-D3(BJ) 0.44, CCSD(T) 0.29 (on 12). Between like-charged cases that differ only in the ion or the ligand, the 104 changes were off by 29% of their measured mean size, and 99% of the 83 of 0.2 V or more had the right sign. Within one oxidation state, the 46 changes were off by 18% of their measured mean size, and 100% of the 35 of 0.2 V or more had the right sign. The check of ωB97M-V, whose marks were 0.3 V, 50% and 85%, was missed. For the 3 with this ion, the mean error was +0.79. For the 47 with only water's ligands, the mean error was +0.43, with a standard deviation of 0.37. Too few have this case's charges to give an error for those.", "standard potential against the hydrogen electrode, in V": {"ωB97M-V": 2.22, "PBE0-D3(BJ)": 2.22, "r²SCAN-D4": 1.23, "LC-ωPBE-D3(BJ)": 2.62}, "agreement": "The 4 methods agree in sign, and span 1.39, or 63% of ωB97M-V's value. They share the structures and the model of the water, whose errors aren't in that spread.", "in_another_continuum": {"ωB97M-V in C-PCM": 2.28}}], "change_per_unit_of_pH_V": -0.059, "free_energy's_parts_kJ_per_mol, with H₂ as the reductant": {"ωB97M-V energy in a vacuum": -277.7, "ωB97M-V SMD solvation": 45.2, "B3LYP-D4 nuclear motion, with spin and symmetry": 17.8, "total with no outer waters": -214.6, "ωB97M-V change to the model with outer waters": 12.1, "total with 12 outer waters": -202.5}, "species": [{"species": "[Ce(OH)(H₂O)₇]³⁺", "spin": "singlet", "coordination_number": 8, "shape": "dodecahedral", "bonds_to_the_centre": [{"donor": "OH", "B3LYP-D4_lengths_Å": [2.041], "ωB97M-V_bond_orders": [1.41]}, {"donor": "H₂O", "B3LYP-D4_lengths_Å": [2.462, 2.463, 2.479, 2.481, 2.482, 2.499, 2.52], "ωB97M-V_bond_orders": [0.41, 0.41, 0.4, 0.4, 0.4, 0.38, 0.38]}], "ωB97M-V_charges_e": {"Ce": 1.51, "H₂O, on average": 0.23, "OH": -0.12}, "most_positive_proton": {"on": "O", "ωB97M-V_charge_e": 0.441, "B3LYP-D4_bond_length_Å": 0.972}, "ωB97M-V_levels_eV": {"highest filled": -12.129, "lowest empty": -2.389}, "ωB97M-V_dipole_D": 11.08, "ωB97M-V_SMD_solvation_energy_kJ_per_mol": -1898.4, "B3LYP-D4_zero_point_energy_kJ_per_mol": 471.1, "symmetry_number": 1, "searched": {"relaxations by the learned potential": 264, "constitutions ranked by DFT": 12, "forms that DFT began to relax": 6}, "other_forms": [{"form": "[Ce(OH)(H₂O)₈]³⁺", "spin": "singlet", "shape": "tricapped trigonal prismatic", "donors": {"H₂O": 8, "OH": 1}, "free_energy_above_it_with_no_outer_waters_kJ_per_mol": {"ωB97M-V": 13.7, "PBE0-D3(BJ)": 18.5, "r²SCAN-D4": 10.2, "LC-ωPBE-D3(BJ)": 21.2}}, {"form": "[Ce(OH)(H₂O)₆]³⁺", "spin": "singlet", "shape": "pentagonal bipyramidal", "donors": {"H₂O": 6, "OH": 1}, "free_energy_above_it_with_no_outer_waters_kJ_per_mol": {"ωB97M-V": 13.5, "PBE0-D3(BJ)": 8.0, "r²SCAN-D4": 17.5, "LC-ωPBE-D3(BJ)": 5.3}}], "B3LYP-D4_harmonic_wavenumbers_cm⁻¹": "13 54 79 84 92 94 103 112 116 118 126 130 136 138 148 154 161 166 180 182 184 233 246 252 257 267 277 286 297 310 326 338 345 356 376 395 473 478 503 514 515 517 528 537 1552 1556 1559 1561 1564 1565 1566 3734 3734 3736 3737 3738 3739 3742 3745 3816 3816 3818 3819 3821 3822 3826", "B3LYP-D4_atoms_Å": "Ce 0.000 0.000 0.000; O 0.449 2.299 -0.759; O -1.260 1.654 1.386; O 1.332 0.244 2.079; O -1.917 -0.208 -0.668; O 2.454 0.107 -0.562; O -0.940 -1.401 1.817; O 0.668 -2.324 -0.464; O 0.308 -0.175 -2.456; H 1.126 0.194 -2.827; H 2.972 -0.648 -0.236; H -1.639 -2.019 1.547; H 0.497 3.004 -0.092; H 2.132 0.794 2.043; H -0.727 2.117 2.055; H 1.237 -2.485 -1.236; H -2.651 0.432 -0.649; H -2.007 1.265 1.870; H -0.419 0.160 -3.006; H -0.316 -1.918 2.354; H 2.922 0.902 -0.256; H 0.872 0.479 2.902; H 1.036 -2.852 0.264; H 1.203 2.439 -1.357", "forms_compared_with_outer_waters": {"about": "Each is from its own search, and as DFT left it. Their free energies are by ωB97M-V and the learned potential's vibrations, and are unsure by about 10 kJ/mol. ", "forms": [{"form": "[Ce(OH)(H₂O)₇]³⁺", "spin": "singlet", "shape": "dodecahedral", "donors": {"H₂O": 7, "OH": 1}, "free_energy_kJ_per_mol": 0}, {"form": "[Ce(OH)(H₂O)₈]³⁺", "spin": "singlet", "shape": "capped square antiprismatic", "donors": {"H₂O": 8, "OH": 1}, "free_energy_kJ_per_mol": 13}]}, "its_clusters_with_outer_waters": [{"hydrogen_bonds_given_to_the_outer_waters": 14, "hydrogen_bonds_taken_from_them": 2, "ωB97M-V_charge_on_them_e": 0.85, "B3LYP-D4_bonds_to_the_centre_Å": {"OH": [2.07], "H₂O": [2.423, 2.435, 2.439, 2.477, 2.545, 2.557, 2.577]}, "ωB97M-V_chemical_potential_less_that_with_no_outer_waters_kJ_per_mol": -25.4}, {"hydrogen_bonds_given_to_the_outer_waters": 13, "hydrogen_bonds_taken_from_them": 2, "ωB97M-V_charge_on_them_e": 0.85, "B3LYP-D4_bonds_to_the_centre_Å": {"OH": [2.079], "H₂O": [2.399, 2.429, 2.483, 2.496, 2.513, 2.541, 2.55]}, "ωB97M-V_chemical_potential_less_that_with_no_outer_waters_kJ_per_mol": -23.1}], "the_first_cluster's_B3LYP-D4_atoms_Å": "Ce 0.000 0.000 0.000; O -0.001 2.290 -0.839; O -1.290 1.330 1.562; O 1.334 0.019 2.205; O -1.794 -0.173 -1.019; O 2.422 0.690 -0.369; O -1.096 -1.595 1.546; O 0.703 -2.295 -0.408; O 0.642 -0.328 -2.454; H 1.384 -0.968 -2.538; H 3.087 -0.040 -0.274; H -1.601 -1.388 2.368; H 0.270 2.983 -0.174; H 1.848 0.867 2.196; H -1.085 1.195 2.521; H 1.445 -2.444 -1.050; H -1.837 -0.246 -1.988; H -1.587 2.267 1.463; H 1.008 0.514 -2.801; H -0.555 -2.376 1.779; H 2.650 1.357 0.322; H 0.715 0.114 2.971; H 0.826 -2.899 0.359; H 0.616 2.399 -1.599; O -2.165 -1.507 4.064; H -3.090 -1.624 4.330; H -1.683 -2.342 4.306; O 2.678 -2.225 -2.203; H 3.384 -2.007 -1.547; H 2.992 -2.982 -2.720; O 0.806 -3.655 2.010; H 0.953 -4.599 1.847; H 1.692 -3.258 2.213; O 3.015 -2.129 2.295; H 3.564 -2.152 3.094; H 2.456 -1.315 2.369; O 1.955 2.070 -2.727; H 2.520 1.700 -2.016; H 2.523 2.590 -3.314; O 2.575 2.378 1.763; H 1.908 3.091 1.592; H 3.332 2.793 2.200; O 1.369 6.546 -0.054; H 2.092 6.988 0.419; H 1.684 6.476 -0.969; O 4.156 -1.387 -0.085; H 5.103 -1.198 -0.013; H 3.871 -1.739 0.795; O -0.555 0.615 4.058; H -0.441 1.151 4.857; H -1.194 -0.110 4.270; O 0.655 4.125 1.008; H -0.256 4.227 1.358; H 0.917 5.002 0.637; O -2.052 3.953 1.565; H -2.534 4.185 2.375; H -2.598 4.290 0.837; O -0.638 -3.703 4.460; H -0.084 -3.701 3.647; H -0.009 -3.619 5.193"}, {"species": "[Ce(H₂O)₈]³⁺", "spin": "doublet", "spins_tried": ["doublet"], "ωB97M-V_⟨S²⟩": 0.75, "coordination_number": 8, "shape": "square antiprismatic", "bonds_to_the_centre": [{"donor": "H₂O", "B3LYP-D4_lengths_Å": [2.553, 2.557, 2.558, 2.562, 2.57, 2.571, 2.587, 2.587], "ωB97M-V_bond_orders": [0.32, 0.32, 0.32, 0.32, 0.31, 0.31, 0.3, 0.3]}], "ωB97M-V_charges_e": {"Ce": 1.59, "H₂O, on average": 0.18}, "ωB97M-V_spin_on_the_centre": 1.0, "most_positive_proton": {"on": "O", "ωB97M-V_charge_e": 0.432, "B3LYP-D4_bond_length_Å": 0.971}, "ωB97M-V_levels_eV": {"highest filled": -9.406, "lowest empty": 0.148}, "ωB97M-V_dipole_D": 0.64, "ωB97M-V_SMD_solvation_energy_kJ_per_mol": -1853.2, "B3LYP-D4_zero_point_energy_kJ_per_mol": 493.0, "symmetry_number": 8, "searched": {"relaxations by the learned potential": 528, "constitutions ranked by DFT": 22, "forms that DFT began to relax": 13}, "other_forms": [{"form": "[Ce(H₂O)₉]³⁺", "spin": "doublet", "shape": "tricapped trigonal prismatic", "donors": {"H₂O": 9}, "free_energy_above_it_with_no_outer_waters_kJ_per_mol": {"ωB97M-V": -2.5, "PBE0-D3(BJ)": 3.0, "r²SCAN-D4": -5.6, "LC-ωPBE-D3(BJ)": 4.5}}, {"form": "[Ce(H₂O)₇]³⁺", "spin": "doublet", "shape": "capped octahedral", "donors": {"H₂O": 7}, "free_energy_above_it_with_no_outer_waters_kJ_per_mol": {"ωB97M-V": 10.2, "PBE0-D3(BJ)": 6.1, "r²SCAN-D4": 14.4, "LC-ωPBE-D3(BJ)": 4.2}}], "B3LYP-D4_harmonic_wavenumbers_cm⁻¹": "24 46 49 51 63 70 72 76 79 89 94 98 103 105 107 110 122 124 135 153 157 211 217 224 234 242 244 252 254 263 266 272 272 277 281 287 304 372 386 387 396 400 409 415 416 1555 1557 1557 1563 1564 1565 1566 1566 3754 3754 3755 3755 3756 3756 3757 3758 3832 3833 3834 3834 3835 3836 3836 3837", "B3LYP-D4_atoms_Å": "Ce 0.000 0.000 0.000; O 0.606 2.132 1.277; O -0.650 2.005 -1.500; O 1.532 -0.037 -2.047; O -1.622 -0.931 -1.787; O 0.261 -2.537 -0.112; O 2.394 -0.354 0.864; O -2.365 0.679 0.747; O -0.294 -0.752 2.432; H 0.472 -0.670 3.022; H 0.511 2.122 2.243; H -3.013 0.772 0.030; H 0.669 -2.970 0.655; H 1.141 -0.302 -2.896; H -1.593 2.228 -1.562; H 2.652 0.157 1.648; H -1.454 -1.828 -2.116; H 2.660 -1.269 1.052; H 0.706 -2.913 -0.889; H -0.326 1.991 -2.415; H 2.350 -0.552 -1.963; H -1.044 -0.382 2.924; H -2.436 1.496 1.265; H 0.183 2.953 0.979; H -1.729 -0.380 -2.579", "forms_compared_with_outer_waters": {"about": "Each is from its own search, and as DFT left it. ", "forms": [{"form": "[Ce(H₂O)₈]³⁺", "spin": "doublet", "shape": "square antiprismatic", "donors": {"H₂O": 8}}, {"form": "[Ce(H₂O)₉]³⁺", "spin": "doublet", "shape": "capped square antiprismatic", "donors": {"H₂O": 9}}]}, "its_clusters_with_outer_waters": [{"hydrogen_bonds_given_to_the_outer_waters": 15, "hydrogen_bonds_taken_from_them": 6, "ωB97M-V_charge_on_them_e": 0.63, "B3LYP-D4_bonds_to_the_centre_Å": {"H₂O": [2.527, 2.54, 2.597, 2.598, 2.6, 2.601, 2.615, 2.618]}, "ωB97M-V_chemical_potential_less_that_with_no_outer_waters_kJ_per_mol": -4.1}, {"hydrogen_bonds_given_to_the_outer_waters": 15, "hydrogen_bonds_taken_from_them": 2, "ωB97M-V_charge_on_them_e": 0.85, "B3LYP-D4_bonds_to_the_centre_Å": {"H₂O": [2.527, 2.531, 2.538, 2.554, 2.568, 2.568, 2.625, 2.665]}, "ωB97M-V_chemical_potential_less_that_with_no_outer_waters_kJ_per_mol": -20.2}], "the_first_cluster's_B3LYP-D4_atoms_Å": "Ce 0.000 0.000 0.000; O 0.553 2.114 1.437; O -0.449 2.109 -1.341; O 1.334 -0.295 -2.213; O -1.708 -1.097 -1.620; O 0.236 -2.584 0.173; O 2.444 -0.510 0.786; O -2.309 0.803 0.639; O -0.348 -0.692 2.479; H -0.402 0.106 3.053; H 0.047 2.110 2.288; H -2.758 1.426 0.026; H 0.744 -2.785 0.988; H 0.860 -0.949 -2.791; H -1.392 2.347 -1.490; H 2.867 0.300 1.172; H -2.213 -1.743 -1.075; H 2.395 -1.178 1.507; H 0.729 -3.032 -0.562; H 0.036 2.231 -2.192; H 2.213 -0.710 -2.048; H -1.200 -1.174 2.635; H -2.712 0.905 1.531; H 0.237 2.884 0.937; H -2.373 -0.578 -2.131; O -2.773 -1.919 2.795; H -2.851 -2.628 3.451; H -2.798 -2.360 1.908; O -3.563 0.293 -3.136; H -3.293 0.403 -4.062; H -4.433 -0.137 -3.176; O -0.833 1.711 3.732; H -0.631 1.983 4.640; H -1.799 1.513 3.696; O 3.291 1.895 1.704; H 3.585 1.950 2.626; H 2.338 2.143 1.719; O 1.717 -3.672 -1.826; H 2.511 -3.096 -1.723; H 2.028 -4.586 -1.742; O 1.244 2.128 -3.492; H 0.884 2.031 -4.386; H 1.399 1.207 -3.172; O -2.468 -2.949 0.285; H -2.796 -3.833 0.061; H -1.482 -3.016 0.292; O 3.552 -1.677 -1.389; H 3.352 -1.272 -0.509; H 4.492 -1.527 -1.565; O 1.677 -2.459 2.550; H 0.945 -1.858 2.831; H 1.958 -2.958 3.330; O -3.165 2.387 -1.435; H -3.742 3.160 -1.517; H -3.453 1.737 -2.118; O -3.327 0.746 3.187; H -3.301 -0.239 3.164; H -4.238 0.997 3.400; O -0.040 -2.271 -3.503; H 0.502 -2.931 -3.021; H -0.751 -2.022 -2.871"}], "run_times": ["a search by a learned potential (OrbMol-v2, with a cheap continuum), with single points by B3LYP-D4 in C-PCM water in PySCF, 3 runs (3 to 31 atoms): 18 to 680 s each on 8 vCPUs (AMD EPYC).", "relaxation of the likeliest forms by B3LYP-D4 in C-PCM water, in PySCF, 4 runs (28 to 31 atoms): 551 to 1,688 s each on 16 vCPUs (Intel Xeon).", "a search by a learned potential (OrbMol-v2, with a cheap continuum), with single points and forces by B3LYP-D4 in C-PCM water in PySCF, 2 runs (30 to 31 atoms): 660 to 680 s each on 8 vCPUs (AMD EPYC).", "relaxation of the likeliest forms by B3LYP-D4 in C-PCM water, in PySCF (3 atoms): 17 s on 4 vCPUs (AMD EPYC).", "vibrations by B3LYP-D4 in C-PCM water, in PySCF, 2 runs (2 to 3 atoms): 5 to 7 s each on 4 vCPUs (AMD EPYC).", "def2-TZVPD single points in PySCF, in four functionals in SMD water, and in ωB97M-V also in C-PCM and a vacuum, 8 runs (2 to 27 atoms): 5 to 2,117 s each on 4 vCPUs (AMD EPYC, Intel Xeon).", "def2-TZVPD single points in PySCF, in four functionals in SMD water, and in ωB97M-V also in C-PCM and a vacuum, 4 runs (28 to 30 atoms): 748 to 1,331 s each on 8 vCPUs (AMD EPYC, Intel Xeon).", "vibrations by B3LYP-D4 in C-PCM water, in PySCF, 5 runs (21 to 27 atoms): 721 to 1,822 s each on 16 vCPUs (AMD EPYC, Intel Xeon).", "a search of outer waters by a learned potential (OrbMol-v2, with a cheap continuum), 8 runs (60 to 64 atoms): 767 to 1,706 s each on 32 vCPUs (AMD EPYC, Intel Xeon).", "relaxation with outer waters by B3LYP-D4 in C-PCM water, in PySCF, 16 runs (60 to 64 atoms): 1,223 to 3,706 s each on 32 vCPUs (AMD EPYC, Intel Xeon).", "a search of outer waters by a learned potential (OrbMol-v2, with a cheap continuum), with a closed-shell stand-in for the centre, 8 runs (60 to 64 atoms): 1,607 to 2,475 s each on 32 vCPUs (AMD EPYC).", "def2-TZVPD single points in PySCF, in three functionals in SMD water, 8 runs (60 to 64 atoms): 1,178 to 1,954 s each on 32 vCPUs (AMD EPYC, Intel Xeon).", "vibrations with outer waters by B3LYP-D4 in C-PCM water, in PySCF, 16 runs (60 to 61 atoms): 2,439 to 4,562 s each on 32 vCPUs (AMD EPYC, Intel Xeon).", "a search by a learned potential (OrbMol-v2, with a cheap continuum and a closed-shell stand-in for the centre), with single points by B3LYP-D4 in C-PCM water in PySCF (28 atoms): 506 s on 8 vCPUs (AMD EPYC).", "a search by a learned potential (OrbMol-v2, with a cheap continuum and a closed-shell stand-in for the centre), with single points and forces by B3LYP-D4 in C-PCM water in PySCF (28 atoms): 740 s on 8 vCPUs (AMD EPYC).", "relaxation of the likeliest forms by B3LYP-D4 in C-PCM water, in PySCF (19 atoms): 372 s on 8 vCPUs (AMD EPYC).", "vibrations by B3LYP-D4 in C-PCM water, in PySCF, 2 runs (28 atoms): 1,016 to 1,226 s each on 32 vCPUs (AMD EPYC, Intel Xeon).", "relaxation by B3LYP-D4 in C-PCM water, in PySCF (2 atoms): 17 s on 4 vCPUs (AMD EPYC)."]}